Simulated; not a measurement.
{"material": "amorphous Ge₁₁Sb₁₁Se₇₈", "family": "infrared chalcogenide glasses", "design": {"base": "Se", "second": "Ge", "second_percent": 11, "third": "Sb", "third_percent": 11, "fourth": null, "fourth_percent": 0}, "nominal_atomic_percent": {"Ge": 11.0, "Sb": 11.0, "Se": 78.0}, "method": "One cell of this glass, which learned potentials quenched from the melt and DFT then relaxed. One cell's values scatter about the glass's. The melts were cooled under a load, which was chosen to bring six trial glasses near their measured densities. So fast a quench leaves more disorder than a real glass has, and the composition may really crystallise or unmix. VASP then calculated the cells in r²SCAN+rVV10 at one k-point, without spin. A cell counts as relaxed if no force is over 0.15 eV/Å. A learned potential proposes how the ions follow a strain or a field, and directions in which it slides are pinned. That can leave one cell's modulus a fifth too high. The moduli are Voigt's averages, an upper bound. Neighbours are counted within 0.4 Å of the sum of their covalent radii but not across four-membered rings, and their means are over the atoms. The mean bond length averages each kind of bond's median. The formation energy is from the elements' crystals and molecules, whose runs had their own cutoff and k-meshes, with no correction. The electrons' responses are plain r²SCAN's. The spectrum is of independent electrons on a finer mesh, with the empty bands raised by HSE06's shift. Tauc's line is fitted where α is 100,000 to 400,000 per cm. The index is at 1550 nm, from that spectrum alone. The index leaves out the defects' absorption, below the Tauc gap or under 0.25 eV in r²SCAN. A nearly gapless cell's index can be a fifth from the others'.", "check_against_measurements": {"summary": "Against measurements on chalcogenide films and glasses, this method's mean error, and its root-mean-square error in a change, were: density 3% low and 4% (32 cases, and 1 with no value); Young's modulus 14% low and 20% (32 cases); index 7% high and 11% (18 cases); dielectric constant κ 4% high and 24% (8 cases, and 2 with no value); Tauc gap 22% low and 29% (27 cases). Over amorphous materials of all sorts, they were 1% high and 2% for 50 bond lengths, and 1% high and 13% for 53 coordination numbers. Between like materials the Tauc gap did no better than predicting no change. There were too few cases to judge dielectric constant κ. No formation energy or thermal conductivity was compared.", "properties": {"density": {"bar": "met", "least_change_taken_as_resolved": "10%"}, "Young's modulus": {"bar": "missed, with an error in a change of 20%, against a bar of 13% and 44% for predicting no change", "least_change_taken_as_resolved": "22%"}, "refractive index": {"bar": "missed, with an error in a change of 11%, against a bar of 3.5% and 22% for predicting no change", "least_change_taken_as_resolved": "13%"}, "mean bond length": {"bar": "missed, with an error in a change of 2.7% among films, against a bar of 2% and 22% for predicting no change", "least_change_taken_as_resolved": "4%"}, "mean coordination number": {"bar": "missed, with an error in a change of 13% (15% among films), against a bar of 10% and 69% for predicting no change", "least_change_taken_as_resolved": "17%"}}, "failed": {"Tauc gap, between like materials": "an error in a change of 29%, against a bar of 9% and 24% for predicting no change"}}, "atoms_in_the_cell": {"Ge": 11, "Sb": 10, "Se": 76}, "density_g_per_cm3": 4.323, "youngs_modulus_gpa": 12.361, "mean_coordination": 2.392, "mean_bond_length_angstrom": 2.436, "formation_energy_ev_per_atom": -0.069, "bulk_modulus_gpa": 11.466, "shear_modulus_gpa": 4.681, "failures": [], "structure_from_the_learned_potential": {"cubic_cell_side_angstrom": 14.342, "positions_angstrom": {"Ge": [[13.286, 7.25, 4.945], [11.379, 11.021, 11.274], [8.907, 2.041, 0.312], [10.008, 6.924, 6.091], [12.284, 13.202, 8.65], [3.696, 7.183, 2.895], [10.05, 4.317, 13.08], [5.051, 14.238, 5.349], [12.041, 13.781, 5.031], [9.426, 8.926, 13.411], [6.829, 1.497, 8.289]], "Sb": [[6.509, 9.595, 7.95], [11.411, 1.93, 2.963], [6.707, 6.637, 0.287], [5.687, 12.903, 10.048], [0.786, 0.612, 11.191], [6.261, 3.65, 12.123], [3.418, 10.923, 2.981], [10.207, 1.896, 9.203], [7.69, 11.713, 4.042], [11.267, 12.474, 14.196]], "Se": [[10.252, 8.955, 11.22], [0.605, 4.395, 6.63], [1.281, 10.939, 1.237], [7.194, 0.701, 10.476], [2.385, 6.02, 9.95], [2.639, 3.858, 10.755], [10.95, 11.939, 3.984], [9.885, 12.73, 11.939], [2.114, 3.912, 1.827], [4.824, 5.498, 13.239], [1.793, 12.082, 4.676], [9.544, 4.205, 1.058], [14.328, 3.89, 2.926], [3.668, 6.114, 7.987], [9.556, 0.387, 1.843], [4.725, 2.538, 8.089], [6.967, 11.944, 1.512], [10.076, 13.837, 8.13], [13.641, 13.361, 6.719], [1.691, 9.058, 14.27], [5.308, 11.628, 5.083], [6.303, 7.877, 9.887], [12.429, 4.459, 9.74], [11.788, 5.923, 12.971], [5.679, 12.621, 12.666], [5.843, 5.854, 8.791], [10.203, 9.135, 5.222], [8.326, 5.238, 11.778], [6.687, 13.808, 7.059], [4.019, 10.507, 7.78], [3.326, 1.3, 13.757], [2.646, 14.245, 5.01], [10.227, 1.995, 12.657], [5.174, 13.453, 1.832], [12.343, 10.9, 9.126], [8.469, 3.017, 7.625], [5.267, 8.371, 1.613], [1.743, 13.497, 8.893], [7.521, 11.093, 9.83], [7.097, 8.732, 13.133], [12.231, 9.169, 1.993], [4.716, 2.366, 5.769], [12.655, 0.176, 10.598], [2.76, 8.774, 4.357], [3.585, 13.704, 12.481], [13.889, 7.707, 2.674], [10.654, 7.188, 0.24], [13.373, 0.22, 3.226], [10.508, 1.2, 5.32], [0.223, 2.719, 4.88], [7.921, 9.188, 4.029], [2.538, 9.493, 9.275], [0.312, 13.784, 0.023], [1.135, 6.362, 5.562], [3.478, 9.716, 12.92], [6.104, 4.503, 3.042], [4.514, 5.523, 4.395], [14.11, 2.665, 12.724], [6.021, 0.71, 3.285], [12.682, 9.028, 6.274], [2.014, 0.487, 1.228], [9.7, 10.569, 0.772], [12.903, 11.341, 2.637], [12.36, 6.58, 8.78], [12.125, 3.017, 7.855], [10.072, 6.931, 8.478], [2.404, 10.872, 11.172], [1.792, 1.183, 7.75], [0.956, 2.646, 9.44], [6.61, 2.059, 14.22], [11.613, 5.54, 5.018], [13.039, 11.05, 12.939], [7.862, 5.947, 5.792], [12.971, 1.1, 14.049], [8.056, 5.778, 3.448], [2.262, 6.139, 1.252]]}}, "structure_relaxed_by_dft": {"cubic_cell_side_angstrom": 14.549, "positions_angstrom": {"Ge": [[13.105, 7.34, 5.055], [11.645, 11.324, 11.474], [9.2, 2.139, 0.325], [9.688, 6.664, 6.327], [12.478, 13.522, 8.72], [3.946, 7.109, 2.977], [10.166, 4.316, 13.085], [5.026, 14.276, 5.363], [12.23, 13.985, 5.069], [9.668, 8.998, 13.457], [6.79, 1.573, 8.178]], "Sb": [[6.695, 9.929, 8.27], [11.565, 2.008, 3.113], [6.937, 6.592, 0.306], [5.77, 13.253, 10.217], [0.798, 0.435, 11.346], [6.225, 3.546, 12.468], [3.432, 10.79, 3.127], [10.162, 1.96, 9.181], [7.872, 11.946, 4.11], [11.466, 12.664, 14.457]], "Se": [[10.387, 9.325, 11.237], [0.373, 4.509, 6.869], [1.241, 10.78, 1.515], [7.263, 0.894, 10.402], [2.641, 6.02, 10.133], [3.059, 3.841, 10.816], [11.087, 12.179, 4.002], [10.219, 13.074, 12.141], [1.972, 4.108, 1.884], [4.95, 5.528, 13.56], [1.937, 11.83, 4.996], [9.88, 4.357, 0.916], [14.433, 4.126, 3.058], [3.702, 6.328, 8.072], [9.718, 0.53, 1.947], [4.674, 2.572, 7.964], [7.207, 12.056, 1.57], [10.209, 14.017, 8.261], [13.813, 13.468, 6.746], [2.051, 9.294, 14.431], [5.52, 11.605, 5.078], [6.404, 8.029, 10.018], [12.562, 4.409, 9.648], [11.802, 5.978, 12.634], [5.818, 13.157, 12.829], [5.986, 6.167, 8.656], [9.817, 9.174, 5.97], [8.3, 4.996, 11.806], [6.743, 14.025, 7.057], [4.192, 10.753, 8.023], [3.495, 1.594, 14.208], [2.632, 14.074, 5.151], [10.491, 1.968, 12.867], [5.208, 13.311, 1.837], [12.658, 11.25, 9.337], [8.505, 3.017, 7.493], [5.633, 8.292, 1.825], [1.927, 13.831, 9.004], [7.617, 11.436, 10.181], [7.338, 8.666, 13.297], [12.281, 9.345, 2.179], [4.521, 2.181, 5.656], [12.928, 0.49, 10.495], [3.087, 8.608, 4.582], [3.771, 14.418, 12.705], [13.987, 7.941, 2.951], [11.126, 7.323, 14.415], [13.523, 0.281, 3.261], [10.684, 1.172, 5.44], [0.061, 2.917, 4.987], [8.606, 9.386, 3.932], [2.882, 9.733, 9.661], [0.651, 13.997, 0.263], [0.713, 6.556, 5.899], [3.641, 10.566, 13.262], [6.278, 4.33, 2.829], [4.682, 5.221, 4.263], [14.339, 2.522, 12.865], [5.835, 0.538, 3.216], [12.208, 9.332, 6.059], [2.308, 0.547, 1.481], [9.872, 10.655, 0.604], [13.009, 11.544, 2.623], [12.261, 6.556, 8.788], [12.088, 3.029, 7.762], [9.929, 6.797, 8.683], [2.455, 11.31, 11.36], [1.539, 1.3, 7.925], [1.122, 2.659, 9.829], [6.872, 2.078, 0.021], [11.352, 5.71, 4.95], [13.276, 11.284, 13.194], [7.506, 6.097, 5.653], [13.457, 1.014, 14.432], [8.328, 5.482, 3.47], [2.304, 6.347, 1.371]]}}, "run_times": ["melt and quench on a learned NEP in LAMMPS, and an anneal on PET-MAD-S 1.6, 6 runs (97 to 103 atoms): 911 to 1,270 s each on 4 vCPUs (AMD EPYC).", "r²SCAN+rVV10 relaxation in VASP, 6 runs (97 to 103 atoms): 672 to 1,867 s each on 16 vCPUs (AMD EPYC, Intel Xeon).", "a step, with no result, 4 runs: 66 to 154 s each on 16 vCPUs (AMD EPYC, Intel Xeon).", "r²SCAN+rVV10 elastic constants in VASP, 6 runs (97 to 103 atoms): 700 to 1,526 s each on 16 vCPUs (AMD EPYC).", "HSE06 levels in VASP, 4 runs (97 to 103 atoms): 158 to 1,672 s each on 16 vCPUs (AMD EPYC, Intel Xeon).", "r²SCAN optical spectrum in VASP, 4 runs (97 to 103 atoms): 547 to 1,015 s each on 16 vCPUs (AMD EPYC, Intel Xeon)."]}